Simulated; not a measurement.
{"formula": "BaYCuTe2Se", "space_group": "Cmcm", "property": "doping limits", "method": {"name": "r²SCAN+rVV10 supercells of the charged native defects, at one k-point, corrected for their size, and set against HSE06's band edges", "program": "VASP 6.6.1, with our DFT code for the band edges and the permittivity, and pydefect 0.10.1 for the correction", "known_error": "Where two crystals' limits differed by 0.75 eV or more, the one with the lower value had reached the higher measured carrier density in 26 of 26 p-type pairs, mostly against three oxides, and 36 of 47 n-type ones, and in wide gaps the limits can be too hopeful by 0.7 eV or more."}, "notes": ["A limit is the Fermi level at which the first of these native defects costs nothing, and says nothing of whether a dopant dissolves or is shallow.", "The remaining notes are on the crystal's structure and ground state.", "r²SCAN+rVV10 puts Cu's and Ag's filled d levels too high, so such a compound's gap is typically 0.6 to 1.1 eV too narrow, and can close.", "With spin–orbit coupling a gap in r²SCAN+rVV10 is usually too narrow, so it needn't be nearer the real one than the gap without."], "structure": {"cell": {"a": 4.327, "b": 14.663, "c": 10.849}, "sites": [["Ba", "4c", 0, 0.2693, 0.25], ["Y", "4a", 0, 0, 0], ["Cu", "4c", 0, 0.5293, 0.25], ["Te", "8f", 0, 0.3595, 0.5609], ["Se", "4c", 0, 0.9383, 0.25]], "relaxed_in": "r²SCAN+rVV10", "starting_structure": "a calculated one from the Open Quantum Materials Database"}, "values": {"host_band_gap_eV": 1.27, "p_type_limit_above_valence_band_eV": -0.3, "n_type_limit_below_conduction_band_eV": 0.33, "growth_for_these_limits": "the best for each doping"}, "ground_state": {"method": "r²SCAN+rVV10", "program": "our DFT code", "energy_above_hull_meV_per_atom": 0, "magnetic_order": "none"}, "notes_on_the_results": {"notes": ["The limits are from vacancies of Ba, Y, Cu, Te and Se; interstitial Ba, Y, Cu, Te and Se; the antisites Se on Ba, Se on Y, Se on Cu, Te on Ba, Te on Y, Te on Cu, Ba on Se, Ba on Te, Ba on Cu, Y on Se, Y on Te, Y on Ba, Y on Cu, Cu on Se, Cu on Te, Ba on Y, Cu on Ba and Cu on Y. Net charges are in brackets, with any spin. With its electrons paired, each is taken at its usual charges, or, if it has none, at growing charges of both signs, up to one that is too great for it, and beyond 4 only as far as its ions' full charges lead. Unpaired electrons are tried where one of those states has a level for them. A listed state needn't be the defect's stable one anywhere in the gap, and at a high charge may include carriers that the host traps beside it. The supercell has 48 atoms, and its images lie 9.8 Å apart. There, at one mean-value k-point, away from Γ, VASP relaxed 156 defect structures with PBEsol, and then, with r²SCAN+rVV10, each defect's best at each charge that it held. A relaxation stops, often at its first step in the second functional, once it is predicted to gain under 4 meV more in the first or 8 meV in the second, and that gain is counted. One that runs out of steps may have up to 50 meV left. The size correction (after Kumagai and Oba) uses a static permittivity of 13.5 to 15.3 by axis.", "Aligned by the mean electrostatic potential, HSE06's valence-band top lies 0.40 eV below r²SCAN+rVV10's, and its conduction-band bottom 0.06 eV above r²SCAN+rVV10's, whose gap is 0.80 eV with the supercell's settings. These values leave out spin–orbit coupling, which narrows the ground state's gap by 0.14 eV. The chemical potentials are bounded by the crystal's competing phases, calculated in our DFT code with r²SCAN+rVV10 at 0 K. Any lower form of its own formula is ignored.", "p-type limit: −0.30 eV, counted from the valence-band top into the gap, and so inside the band. Only with the Fermi level there would interstitial Cu (+) cost nothing. By HSE06's edges that is too near the edge to tell whether p-type doping is hindered. This is in the growth that favours p-type doping most, with chemical potentials, counted from the elements at 0 K, of −4.22 eV for Ba, −4.43 eV for Y, −0.13 eV for Cu, −0.04 eV for Te and −0.80 eV for Se, in equilibrium with solid BaYCuTe₃ from the Materials Project, solid BaTe₂ from the Materials Project, solid BaTe₃ from the Materials Project and solid BaY₂Se₄ from the Materials Project.", "In that growth, with the Fermi level at the valence-band top, the formation energies, in the order in which the donors would pin it, are 0.30 eV for interstitial Cu (+), 1.42 eV for Y on Cu (2+), 2.23 eV for Te on Cu (3+), 0.80 eV for Y on Ba (+), 0.84 eV for Te on Y (+), 1.78 eV for the Se vacancy (2+), 1.85 eV for Te on Ba (2+), 1.86 eV for the Te vacancy (2+), 3.07 eV for Cu on Se (3+), 2.07 eV for Te on Cu (2+, spin 1/2), 3.17 eV for Se on Cu (3+), 5.19 eV for Ba on Te (4+), 5.60 eV for Ba on Se (4+), 2.87 eV for Cu on Se (2+, spin 1/2), 7.19 eV for Y on Se (5+), 7.30 eV for Y on Te (5+), 4.39 eV for interstitial Y (3+), 3.15 eV for Se on Cu (2+, spin 1/2), 6.49 eV for Y on Se (4+, spin 1/2), 1.64 eV for Te on Ba (+, spin 1/2), 6.79 eV for Y on Te (4+, spin 1/2), 5.52 eV for Ba on Te (3+, spin 1/2), 5.53 eV for Y on Se (3+), 5.68 eV for interstitial Ba (3+, spin 1/2), 5.91 eV for Ba on Se (3+, spin 1/2), 6.24 eV for Y on Te (3+), 2.14 eV for Se on Cu (+), 2.20 eV for Te on Cu (+), 2.26 eV for Se on Y (+), 5.01 eV for interstitial Y (2+, spin 1/2), 5.30 eV for interstitial Ba (2+), 2.80 eV for Cu on Se (+), 5.86 eV for Ba on Te (2+), 3.11 eV for Cu on Te (+), 6.38 eV for Y on Se (2+, spin 1/2), 3.37 eV for Ba on Cu (+), 6.84 eV for Ba on Se (2+, spin 1), 6.93 eV for Y on Te (2+, spin 1/2), 7.92 eV for Y on Se (+), 8.05 eV for Ba on Se (+, spin 1/2) and 8.06 eV for Y on Te (+, spin 1). Where a defect costs more at a greater charge, by these energies it never takes that charge with the Fermi level in the gap. For a lower form of interstitial Ba (2+) there is only a rough estimate from PBEsol, by which it would pin the Fermi level later. Interstitial Cu (+) has 3 Te at 2.58 Å, 1 Se at 2.62 Å and 1 Y at 2.90 Å.", "n-type limit: 0.33 eV, counted from the conduction-band bottom into the gap. With the Fermi level there, the Cu vacancy (−) costs nothing. This is in the growth that favours n-type doping most, with chemical potentials, counted from the elements at 0 K, of −3.90 eV for Ba, −4.02 eV for Y, 0.00 eV for Cu, −0.32 eV for Te and −1.08 eV for Se, in equilibrium with elemental Cu, solid BaYCuTe₃ from the Materials Project, solid BaY₂Se₄ from the Materials Project and solid BaTe from the Materials Project.", "In that growth, with the Fermi level at the conduction-band bottom, the formation energies, in the order in which the acceptors would pin it, are −0.33 eV for the Cu vacancy (−), −0.05 eV for the Ba vacancy (2−), 0.74 eV for the Y vacancy (3−), 0.61 eV for Cu on Y (2−), 1.09 eV for the Y vacancy (2−, spin 1/2), 0.66 eV for Cu on Ba (−), 2.23 eV for Te on Y (3−), 2.26 eV for Se on Y (3−), 0.79 eV for Ba on Y (−), 1.59 eV for Te on Ba (2−), 2.71 eV for Te on Ba (3−, spin 1/2), 3.64 eV for Se on Ba (4−), 3.67 eV for Te on Ba (4−), 1.92 eV for Se on Ba (2−), 2.29 eV for Te on Y (2−, spin 1/2), 2.51 eV for Se on Y (2−, spin 1/2), 1.29 eV for Cu on Y (−, spin 1/2), 3.68 eV for interstitial Se (2−), 4.41 eV for Cu on Se (2−, spin 1/2), 2.42 eV for Te on Ba (−, spin 1/2), 2.44 eV for Te on Y (−), 3.21 eV for Se on Y (−), 3.89 eV for Cu on Se (−), 9.23 eV for Y on Se (−) and 9.54 eV for Y on Te (−). Where a defect costs more at a greater charge, by these energies it never takes that charge with the Fermi level in the gap. Around the Cu vacancy (−), its 2 nearest Se (at first 2.54 Å away) move about 0.15 Å outwards, and its 2 nearest Te (at first 2.62 Å away) move by under 0.05 Å on average.", "Se on Ba (2+), Se on Ba (+), Se on Y (3+), Se on Y (2+), Te on Ba (4+), Te on Ba (3+), Te on Y (3+), Te on Y (2+), Cu on Te (3+) and Cu on Te (2+) are left out, since each doesn't hold that charge here, and takes electrons from the valence band or from distant atoms. The Se vacancy (2−), the Se vacancy (−), the Te vacancy (2−), the Te vacancy (−), interstitial Se (−), interstitial Te (2−), interstitial Te (−), Se on Ba (3−), Se on Y (5−), Se on Y (4−), Te on Y (5−), Te on Y (4−), Ba on Se (2−), Ba on Se (−), Ba on Te (2−), Ba on Te (−), Y on Se (3−), Y on Se (2−), Y on Te (3−), Y on Te (2−), Cu on Se (3−) and Cu on Te (−) are left out, since each doesn't hold that charge here, and gives electrons to the conduction band or to distant atoms. Whether a defect holds a charge was tested only in PBEsol or r²SCAN, so a state that is left out might be held with the Fermi level between r²SCAN's band edge and HSE06's. The p-type limit lies beyond r²SCAN's own band edge, so such a state could pin the Fermi level sooner. A hole or an electron in a wide orbital that is made of a band's own states is taken to move with that band's edge from r²SCAN to HSE06. The formation energies above include that change, which is 0.40 eV for interstitial Ba (3+, spin 1/2), 0.40 eV for Se on Cu (2+, spin 1/2), 0.06 eV for Ba on Se (2+, spin 1), 0.13 eV for Ba on Se (+, spin 1/2), 0.13 eV for Y on Se (+), 0.40 eV for Te on Ba (−, spin 1/2), 0.13 eV for Y on Te (−) and 0.06 eV for Cu on Se (2−, spin 1/2)."]}, "run_times": {"this_property": ["Our DFT code, r²SCAN single point, 2 runs (12 atoms): 13 s (48 k-points) and 18 s (120 k-points) on 4 vCPUs (AMD EPYC).", "Our DFT code, r²SCAN single point with band energies (12 atoms, 80 k-points, bands at 71 k-points): 13 s on 16 vCPUs (AMD EPYC).", "Our DFT code, r²SCAN single point with band energies (12 atoms, 80 k-points, bands at 15 k-points): 19 s on 4 vCPUs (AMD EPYC).", "Our DFT code, HSE06 single point with band energies (12 atoms, 60 k-points, bands at 2 k-points): 3.5 min on 16 vCPUs (Intel Xeon).", "Our DFT code, HSE06 single point (12 atoms, 60 k-points): 2.0 min on 16 vCPUs (Intel Xeon).", "Our DFT code, r²SCAN single point with band energies (12 atoms, 81 k-points, bands at 4 k-points): 17 s on 4 vCPUs (Intel Xeon).", "Our DFT code, r²SCAN DFPT Γ-point phonons, permittivity and Born charges with their ground state (12 atoms, 80 k-points, 240-point k-mesh for the density and further k-points of its own for the field's response): 2.9 min on 16 vCPUs (Intel Xeon).", "pydefect, finite-size charge corrections, 226 runs: 2 to 4 s each on 4 vCPUs, summing to 9.8 min.", "Its runs, timed or not, include those on the perfect crystal, and any on an element, but not those behind its hull of competing phases."]}}